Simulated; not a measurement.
{"formula": "Ti3Ir2Ga3", "space_group": "P-62m", "property": "electric field gradients and quadrupole couplings", "method": {"name": "r²SCAN", "program": "dft", "known_error": "These runs use's own PAW data, which differ from the ground state's."}, "notes": ["The gradients are for atoms at rest. Vzz is the tensor's principal value of largest size. A coupling is the size of eQVzz/h, for the isotope's tabulated quadrupole moment Q (Stone, IAEA, INDC(NDS)-0833, 2021).", "Spin–orbit coupling is left out, which can move the gradients at and beside Ir. In our tests it moved some heavy elements' by next to nothing, and Bi's in Bi₂Se₃ by over half."], "caution": "Some of these results are doubtful; see the notes after them.", "values": {"sites": {"Ti": {"Vzz_1e21_V_per_m2": 5.27, "asymmetry": 0.53, "isotope": "49Ti", "quadrupole_coupling_size_MHz": 31.5, "highest_NQR_line_MHz": 6.55}, "Ir": {"Vzz_1e21_V_per_m2": 9.87, "asymmetry": 0.0, "Vzz_axis": "along c", "isotope": "191Ir", "quadrupole_coupling_size_MHz": 195, "highest_NQR_line_MHz": 97.4}, "Ga": {"Vzz_1e21_V_per_m2": -6.5, "asymmetry": 0.16, "isotope": "69Ga", "quadrupole_coupling_size_MHz": 26.9, "highest_NQR_line_MHz": 13.5}}}, "structure": {"cell": {"a": 7.004, "c": 2.962}, "sites": [["Ti", "3f", 0.4026, 0, 0], ["Ir", "2d", "1/3", "2/3", 0.5], ["Ga", "3g", 0.7669, 0, 0.5]], "relaxed_in": "r²SCAN", "starting_structure": "a calculated one, made by putting other elements into a structure from the Materials Project or the Crystallography Open Database and relaxing it with the learned potential PET-OMat"}, "ground_state": {"method": "r²SCAN", "program": "dft", "energy_above_hull_meV_per_atom": 61, "magnetic_order": "none"}, "notes_on_the_results": {"notes": ["By Löwdin's projections in the DFT code, Ir's d orbitals hold 7.97 electrons, and dxy + dx²−y² − (dxz + dyz)/2 − dz² is +0.12, with z along the axis of Vzz. These counts move charge from anions to cations, so they compare only between sites with like neighbours, and to about 0.03 electron. A positive imbalance makes Vzz more positive, but uneven p orbitals, which aren't counted, often outweigh it.", "The gradient at Ir is less sure than the known error says.", "At Ti and Ga, a coarser mesh of k-points may change the gradient by up to a quarter, or by 0.04 × 10²¹ V/m² where it is small."]}, "run_times": {"this_property": ["r²SCAN single point with electric field gradients (8 atoms, 4,032 k-points): 78 s on 4 vCPUs (Intel Xeon).", "r²SCAN single point with electric field gradients on a coarser k-mesh as a check (8 atoms, 1,701 k-points): 43 s on 4 vCPUs (Intel Xeon).", "r²SCAN single point (8 atoms, 833 k-points): 24 s on 4 vCPUs (AMD EPYC).", "Together these used 9.7 vCPU-minutes."]}}